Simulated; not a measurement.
{"reaction": "TiCp2HMe → TiCp2 + CH4", "what": "Reductive elimination of H–Me from bis(cyclopentadienyl)hydrido(methyl)titanium, in the gas", "ligands": {"Cp": "cyclopentadienyl", "Me": "methyl"}, "about": "Each species is calculated as one uncharged molecule in vacuum, in its lowest form found, whatever its form in a real solid, liquid or vapour. Molecules are chosen to fill series, and some have never been made.", "method": {"program": "The DFT code, in Gaussian basis sets, with all electrons and scalar relativity (X2C).", "structures": "Shapes, conformers and spins were searched with the learned potential OrbMol-v2. The lowest few of each spin were then relaxed in PBE0-D3(BJ), which also gave the harmonic vibrations. That used x2c-TZVPPall on C and H, and the energies' basis on other atoms.", "energies": "Single points on those structures, each with a search for lower electronic states, in x2c-TZVPPall (quadruple zeta from K on) with added diffuse functions, and with no counterpoise correction. Open shells are unrestricted, and so is a singlet where that lowers it. Each species has the spin that is lowest in ωB97M-V, which is the main method. ωB97M(2) is a double hybrid. Its second-order term can fail badly for a partly filled d shell, above all in the first row.", "CCSD(T)": "On restricted Hartree–Fock orbitals, in x2c-TZVPPall, plus MP2's change on going to x2c-QZVPPall with added diffuse functions. Hf to Hg instead have cc-pwCVTZ-PP and cc-pwCVQZ-PP, with core potentials. The valence is correlated, with any shells just under it, and the rest is frozen. It isn't extrapolated to a complete basis.", "thermal_terms": "An ideal gas at 1 bar, of rigid rotors with PBE0-D3(BJ)'s unscaled harmonic vibrations. The entropy of modes under about 100 cm⁻¹ is damped by Grimme's formula. Only one conformer counts, so entropies and free energies of floppy molecules are rough. All the methods share these terms, and the spin–orbit shift.", "charges_and_bond_orders": "Intrinsic charges and spin populations come from the DFT code's own form of intrinsic atomic orbitals, and bond orders are Wiberg–Mayer indices in similar orbitals.", "spin_orbit_coupling": "Only degenerate radicals' first-order lowering is counted, from their PBE0 orbitals, or for a free atom from the DFT code's built-in PBE atom."}, "check_against_measurements": "This reaction counts as unchecked, as the check had too few cases like it. On 16 measured enthalpies of reductive elimination (of H2, CH4, SiH4 or a halogen, mostly from groups 13 and 14), ωB97M-V is off by a mean of 11 kJ/mol (3.7%), and passes the marks that were set beforehand.", "check_of_the_search": "Of 139 random reactions that were searched again, with 2.5 times the effort and other random starts, 0 of 263 species and 2 of 32 saddles came out over 4 kJ/mol lower. The largest fall in a barrier was 41 kJ/mol (13%). The reaction enthalpies moved by a mean of 0.1 kJ/mol (0.04%). That leaves out 1 whose repeat hadn't ended.", "doubts": ["Some of these results are doubtful; see the notes after them."], "products_less_reactants": {"enthalpy_at_298_K_kJ_per_mol": {"ωB97M-V": -23.5, "PBE0-D3(BJ)": -16.6, "r²SCAN-D4": 9.8, "ωB97M(2)": 10.4, "CCSD(T)": 20.9}, "agreement": "The 5 values disagree on its sign. They span 44 kJ/mol, or 189% of ωB97M-V's.", "its_parts_kJ_per_mol": {"ωB97M-V electronic energy": -26.9, "spin–orbit shift": -1.1, "PBE0-D3(BJ) zero-point energy": -1.4, "heating to 298 K": 5.9}, "PBE0-D3(BJ)_entropy_at_298_K_J_per_mol_K": 156, "ωB97M-V_Gibbs_energy_at_1_bar_kJ_per_mol": {"298 K": -70, "500 K": -100, "700 K": -127}, "D3(BJ)_dispersion's_part_of_PBE0's_value_kJ_per_mol": 21.6}, "barrier": {"path": "One step, in the reactant's spin, in which a hydrogen moves from the centre to the ligand, which leaves. No other mechanism was searched, and one may be faster. No saddle in the product's spin was searched, nor the crossing to it, so the real rate may be higher or lower by powers of ten.", "search": "It's the lowest found in 32 tries with the learned potential OrbMol-v2, refined in PBE0-D3(BJ). Only the potential's own saddle, which lies close by, was followed downhill to both sides.", "check_against_measurements": "This reaction counts as unchecked, as the check had too few cases like it. A check on 9 measured activation energies (of β-hydride elimination from alkyls of B, Al and Ga, and of the decay of SiH4, Si2H6 and GeH4) missed its marks, as only 5 gave a saddle in PBE0. With ωB97M-V added for such saddles, 9 of the same cases give one, and ωB97M-V is off by a mean of 10 kJ/mol (6.3%), and most on Si2H6, whose saddle lies under its products. Its changes between like molecules are 83% off, and too few are clear for a verdict.", "notes": ["The saddle is a singlet, and leads to products of that spin or to their complex. Reaching the triplet product needs a change of spin, and a saddle in that spin may lie lower."], "from_the_separate_reactants_to_the_saddle_without_tunnelling": {"enthalpy_at_298_K_kJ_per_mol": {"ωB97M-V": 59.4, "PBE0-D3(BJ)": 55.6, "r²SCAN-D4": 66.0, "ωB97M(2)": 65.2, "CCSD(T)": 68.4}, "agreement": "The 5 values agree on its sign. They span 13 kJ/mol, or 22% of ωB97M-V's.", "its_parts_kJ_per_mol": {"ωB97M-V electronic energy": 62.1, "spin–orbit shift": 0.0, "PBE0-D3(BJ) zero-point energy": -1.4, "heating to 298 K": -1.3}, "PBE0-D3(BJ)_entropy_at_298_K_J_per_mol_K": -9, "ωB97M-V_Gibbs_energy_at_1_bar_kJ_per_mol": {"298 K": 62, "500 K": 64, "700 K": 67}, "D3(BJ)_dispersion's_part_of_PBE0's_value_kJ_per_mol": 0.5}, "saddle_in_PBE0-D3(BJ)": {"imaginary_wavenumber_cm⁻¹": 875, "breaking": [{"bond": "Ti–H", "length_Å": 1.685, "order": 0.47}, {"bond": "Ti–C", "length_Å": 2.201, "order": 0.55}], "forming": [{"bond": "C–H", "length_Å": 1.456, "order": 0.42}], "moving_hydrogen's_intrinsic_charge_e": 0.05, "centre's_intrinsic_charge_e": 0.96, "atoms_Å": "Ti 0.000 0.000 0.000; C -2.078 0.034 1.115; C -2.322 0.452 -0.210; C -1.608 1.643 -0.432; C -0.924 1.966 0.764; C -1.212 0.962 1.728; H -2.469 -0.861 1.573; H -2.928 -0.066 -0.936; H -1.594 2.209 -1.351; H -0.312 2.839 0.921; H -0.883 0.944 2.754; C 1.618 -1.367 -0.899; C 1.091 -2.036 0.239; C -0.253 -2.347 -0.047; C -0.558 -1.878 -1.341; C 0.593 -1.268 -1.870; H 2.631 -1.019 -1.017; H 1.631 -2.307 1.131; H -0.942 -2.839 0.623; H -1.517 -1.950 -1.830; H 0.677 -0.816 -2.847; H 1.046 0.149 1.313; C 1.817 1.116 0.546; H 1.791 1.937 1.260; H 1.753 1.572 -0.469; H 2.787 0.627 0.609"}}, "rates": {"method": "Transition-state theory for this one path, with no tunnelling or recrossing. It's capped where the step or its reverse would outrun the collisions of hard spheres 5 Å across. No saddle in the product's spin was searched, nor the crossing to it, so the real rate may be higher or lower by powers of ten. It's the forward rate alone, in the high-pressure limit, so a small molecule at a reactor's pressure can be far slower, and a surface far faster. The rates aren't checked against measurements, and an error of 10 kJ/mol changes one 8-fold at 300 °C. The methods share their entropies, whose error can be tenfold too, and isn't in the spread.", "200 °C": {"log10_of_the_rate_per_s": {"ωB97M-V": 5.9, "PBE0-D3(BJ)": 6.4, "r²SCAN-D4": 5.2, "ωB97M(2)": 5.3, "CCSD(T)": 5.0}, "spread_across_methods_in_powers_of_ten": 1.4, "in_ωB97M-V": {"set_by": "the saddle", "ΔH_kJ_per_mol": 58, "log10_of_the_prefactor_of_exp(−ΔH/RT)_per_s": 12.3}}, "300 °C": {"log10_of_the_rate_per_s": {"ωB97M-V": 7.1, "PBE0-D3(BJ)": 7.5, "r²SCAN-D4": 6.5, "ωB97M(2)": 6.6, "CCSD(T)": 6.3}, "spread_across_methods_in_powers_of_ten": 1.2, "in_ωB97M-V": {"set_by": "the saddle", "ΔH_kJ_per_mol": 57, "log10_of_the_prefactor_of_exp(−ΔH/RT)_per_s": 12.3}}, "400 °C": {"log10_of_the_rate_per_s": {"ωB97M-V": 8.0, "PBE0-D3(BJ)": 8.3, "r²SCAN-D4": 7.5, "ωB97M(2)": 7.5, "CCSD(T)": 7.3}, "spread_across_methods_in_powers_of_ten": 1.0, "in_ωB97M-V": {"set_by": "the saddle", "ΔH_kJ_per_mol": 56, "log10_of_the_prefactor_of_exp(−ΔH/RT)_per_s": 12.3}}}, "species": [{"species": "TiCp2HMe", "name": "bis(cyclopentadienyl)hydrido(methyl)titanium", "formula": "C11H14Ti", "spin": "singlet", "starts_relaxed": {"by the learned potential": 32, "by DFT, until clearly higher": 1}, "in_PBE0-D3(BJ)": {"bonds_to_the_centre": [{"ligand": "Cp", "count": 1, "binds": "by 5 of its 5 possible donor atoms", "distances_Å": {"Ti–C": [2.34, 2.361, 2.378, 2.383, 2.389]}, "sum_of_those_bonds'_orders": 1.21, "ligand's_intrinsic_charge_e": -0.27}, {"ligand": "Cp", "count": 1, "binds": "by 5 of its 5 possible donor atoms", "distances_Å": {"Ti–C": [2.34, 2.343, 2.373, 2.382, 2.392]}, "sum_of_those_bonds'_orders": 1.23, "ligand's_intrinsic_charge_e": -0.27}, {"ligand": "H", "count": 1, "distances_Å": {"Ti–H": 1.69}, "bond_order": 0.79, "relaxed_force_constant_N_per_m": 164, "ligand's_intrinsic_charge_e": -0.23}, {"ligand": "Me", "count": 1, "distances_Å": {"Ti–C": 2.14}, "bond_order": 0.79, "relaxed_force_constant_N_per_m": 157, "ligand's_intrinsic_charge_e": -0.37}], "angles_degrees": {"C–Ti–Cp": [107, 108], "C–Ti–H": [93], "Cp–Ti–Cp": [137], "Cp–Ti–H": [101]}, "centre's_charge_e": {"intrinsic": 1.14, "Bader": 1.77}, "dipole_moment_D": 1.81, "highest_filled_level_eV": -6.81, "orbital_gap_eV": 5.3, "zero_point_energy_kJ_per_mol": 557.7, "entropy_at_298_K_J_per_mol_K": 441, "strongest_harmonic_infrared_bands_[cm⁻¹,km/mol]": [[523, 46], [804, 52], [833, 123], [840, 90], [1704, 140]], "atoms_Å": "Ti 0.000 0.000 0.000; C -2.137 0.360 1.007; C -2.308 0.450 -0.382; C -1.543 1.540 -0.850; C -0.935 2.151 0.271; C -1.288 1.414 1.412; H -2.547 -0.401 1.652; H -2.891 -0.220 -0.994; H -1.464 1.869 -1.874; H -0.289 3.012 0.246; H -0.948 1.596 2.419; C -0.174 -1.199 -2.005; C 1.203 -0.988 -1.803; C 1.582 -1.677 -0.638; C 0.447 -2.328 -0.117; C -0.641 -2.033 -0.963; H -0.764 -0.802 -2.816; H 1.847 -0.367 -2.406; H 2.561 -1.668 -0.188; H 0.417 -2.938 0.769; H -1.652 -2.383 -0.835; H 0.239 -0.596 1.564; C 1.735 1.250 0.077; H 1.706 1.905 0.951; H 1.762 1.891 -0.814; H 2.665 0.680 0.100"}}, {"species": "TiCp2", "name": "bis(cyclopentadienyl)titanium", "formula": "C10H10Ti", "spin": "triplet", "⟨S²⟩_in_ωB97M-V": 2.005, "spins_tried": ["singlet", "triplet"], "electronic_energies_of_other_low_spins_over_this_one_kJ_per_mol": {"broken-symmetry singlet (a mixture of spins, with ⟨S²⟩ = 0.93 in ωB97M-V)": {"ωB97M-V": 26.1, "PBE0-D3(BJ)": 25.3, "r²SCAN-D4": 27.4, "ωB97M(2)": 25.4}}, "starts_relaxed": {"by the learned potential": 66, "by DFT, until clearly higher": 3}, "in_PBE0-D3(BJ)": {"bonds_to_the_centre": [{"ligand": "Cp", "count": 2, "binds": "by 5 of its 5 possible donor atoms", "distances_Å": {"Ti–C": [2.327, 2.343, 2.359, 2.383, 2.394]}, "sum_of_those_bonds'_orders": 1.03, "ligand's_intrinsic_charge_e": -0.52}], "angles_degrees": {"Cp–Ti–Cp": [180]}, "centre's_charge_e": {"intrinsic": 1.03, "Bader": 1.34}, "centre's_intrinsic_spin_population": 1.97, "dipole_moment_D": 0.0, "highest_filled_level_eV": -4.55, "orbital_gap_eV": 3.15, "zero_point_energy_kJ_per_mol": 438.9, "entropy_at_298_K_J_per_mol_K": 411, "strongest_harmonic_infrared_bands_[cm⁻¹,km/mol]": [[426, 28], [791, 199], [811, 70], [1035, 62], [3248, 11]], "atoms_Å": "Ti 0.000 0.000 0.000; C 0.900 -1.483 -1.634; C 1.753 -1.469 -0.508; C 2.289 -0.163 -0.384; C 1.763 0.622 -1.438; C 0.908 -0.196 -2.206; H 0.337 -2.332 -1.993; H 1.976 -2.312 0.129; H 3.002 0.164 0.357; H 1.987 1.660 -1.631; H 0.347 0.113 -3.076; C -0.889 1.478 1.644; C -1.747 1.472 0.521; C -2.289 0.169 0.394; C -1.760 -0.623 1.442; C -0.899 0.188 2.210; H -0.322 2.323 2.005; H -1.969 2.319 -0.111; H -3.007 -0.153 -0.345; H -1.986 -1.662 1.630; H -0.335 -0.127 3.075"}}, {"species": "CH4", "name": "methane", "formula": "CH4", "smiles": "C", "spin": "singlet"}], "notes_on_the_results": {"doubts": ["ωB97M-V's reaction energy is 44 kJ/mol below CCSD(T)'s 17 (both electronic), so the main value is unsure."]}, "run_times": ["search over shapes, conformers and spins, with the learned potential OrbMol-v2, 3 runs (5 to 26 atoms): 17 to 175 s each on 4 vCPUs (AMD EPYC).", "PBE0-D3(BJ) relaxations and vibrations, in the DFT code (26 atoms): 130 s on 16 vCPUs (AMD EPYC).", "single points in four functionals, with PBE0's charges and bond orders, in the DFT code, 2 runs (26 atoms): 182 to 515 s each on 16 vCPUs (AMD EPYC).", "PBE0-D3(BJ) relaxations and vibrations, in the DFT code (21 atoms): 1,490 s on 8 vCPUs (AMD EPYC).", "single points in four functionals, with PBE0's charges and bond orders, in the DFT code, 2 runs (21 atoms): 657 to 776 s each on 8 vCPUs (AMD EPYC).", "PBE0-D3(BJ) relaxations and vibrations, in the DFT code (5 atoms): 7 s on 4 vCPUs (AMD EPYC).", "single points in four functionals, with PBE0's charges and bond orders, in the DFT code (5 atoms): 14 s on 4 vCPUs (AMD EPYC).", "CCSD(T) in a triple-zeta basis, and MP2 in a quadruple-zeta one, in the DFT code, 3 runs (21 to 26 atoms): 36 to 163 s each on one H200.", "CCSD(T) in a triple-zeta basis, and MP2 in a quadruple-zeta one, in the DFT code (5 atoms): 5 s on 4 vCPUs (AMD EPYC).", "search for the saddle point, with the learned potential OrbMol-v2 (26 atoms): 807 s on 4 vCPUs (AMD EPYC).", "PBE0-D3(BJ) saddle search and vibrations, in the DFT code (26 atoms): 145 s on 16 vCPUs (AMD EPYC)."]}